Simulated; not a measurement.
{"formula": "AgBiP2Se6", "space_group": "R-3", "property": "point defect", "of": {"defect": "Br on Se's site", "site": ["Se", "18f", 0.0009, 0.3746, 0.6274]}, "method": {"name": "r²SCAN+rVV10 supercell at one k-point, searched from several starting structures in PBEsol, corrected for its size, and set against HSE06's band edges", "program": "VASP 6.6.1, with our DFT code for the band edges and the permittivity, and pydefect 0.10.1 for the correction", "known_error": "Twenty donors' levels were 0.15 eV from measured ones on average, but the seven deeper than 0.1 eV were 0.4 off and the worst 1.4; formation energies were 0.5 eV off for Schottky and Frenkel pairs, nearly all in halides, and a like calculation of neutral oxygen vacancies was 0.8 eV off."}, "notes": ["Br₂ is taken as no richer than at 1000 K and 1 bar, and all else is at 0 K.", "Only the nearest neighbours are listed, so longer bonds may be left out.", "The remaining notes are on the crystal's structure and ground state.", "r²SCAN+rVV10 puts Cu's and Ag's filled d levels too high, so such a compound's gap is typically 0.6 to 1.1 eV too narrow, and can close.", "With spin–orbit coupling a gap in r²SCAN+rVV10 is usually too narrow, so it needn't be nearer the real one than the gap without."], "caution": "Some of these results are doubtful; see the notes after them.", "structure": {"cell": {"a": 6.665, "c": 40.044}, "sites": [["Ag", "6c", 0, 0, 0.0932], ["Bi", "6c", 0, 0, 0.4125], ["P", "6c", 0, 0, 0.2223], ["P", "6c", 0, 0, 0.2789], ["Se", "18f", 0.0009, 0.3746, 0.6274], ["Se", "18f", 0.0113, 0.6475, 0.8716]], "relaxed_in": "r²SCAN+rVV10", "starting_structure": "a measured one from the Crystallography Open Database"}, "values": {"host_band_gap_eV": 2.04, "stable_charges": null, "transition_levels": [{"charges": "+1/0", "above_valence_band_eV": null, "below_conduction_band_eV": null}, {"charges": "0/-1", "above_valence_band_eV": null, "below_conduction_band_eV": null}], "formation_energy_with_fermi_level_at_valence_band_top_eV": {"+1": 0.37, "0": null, "-1": 2.14}, "formation_energy_with_fermi_level_in_mid_gap_eV": null, "growth_for_these_energies": {"favours_the_defect": "most", "chemical_potentials_from_elements_at_0_K_eV": {"Br": -1.08, "Se": -0.25}, "in_equilibrium_with": ["Br₂ gas at 1000 K and 1 bar", "solid Ag₃P₁₁ from the Materials Project", "solid Bi₂Se₃ from the Materials Project", "solid AgBiSe₂ from the Materials Project"]}}, "ground_state": {"method": "r²SCAN+rVV10", "program": "our DFT code", "energy_above_hull_meV_per_atom": 0, "magnetic_order": "none"}, "notes_on_the_results": {"notes": ["Charges from +3 to −1 were calculated, in a supercell of 60 atoms whose images lie 11.5 Å apart. There, at one mean-value k-point, away from Γ, VASP relaxed 16 defect structures with PBEsol, and then, with r²SCAN+rVV10, the best at each charge that the defect held. A relaxation stops, often at its first step in the second functional, once it is predicted to gain under 4 meV more in the first or 8 meV in the second, and that gain is counted. One that runs out of steps may have up to 50 meV left. The size correction (after Kumagai and Oba) uses a static permittivity taken as 8 to 25 by axis. In our DFT code's perturbation theory with r²SCAN a polar vibration is too near zero in frequency to fix the permittivity, and that vibration is taken as real and very soft. Of two sites it is on the one that is lowest at a charge of +1, by 0.15 eV in PBEsol. Its other charges were started only there, and on another site its levels may differ.", "Aligned by the mean electrostatic potential, HSE06's valence-band top lies 0.21 eV below r²SCAN+rVV10's, and its conduction-band bottom 0.20 eV above r²SCAN+rVV10's, whose gap is 1.62 eV with the supercell's settings. These values leave out spin–orbit coupling, which narrows the ground state's gap by 0.36 eV. Unless it is said below, a deep level stays put while those edges move, so its depth changes by that edge's shift.", "The level (0/−1) isn't settled: at a charge of 0, the search for a trapped hole found only one that has at most a quarter of its orbital on any one atom, and whose depth this method can't give. Such a carrier can still be a small polaron that one atom shares with its neighbours. By r²SCAN or r²SCAN+rVV10, with the self-interaction taken out, most that we examined had over two thirds of their orbital on seven atoms. Whatever that state's energy, the charges +1 and −1 cross 0.89 eV above the valence-band top and 1.16 eV below the conduction-band bottom, so the acceptor level is at least that deep. The charge of +1 may not be stable at all, since the state at a charge of 0 may lie lower.", "At a charge of +1, it has 1 P at 2.29 Å, where Se had 1 P at 2.19 Å. At a charge of −1, it has 1 Bi at 2.73 Å, 1 P at 3.12 Å and 1 Ag at 3.22 Å, where Se had 1 P at 2.19 Å and 1 Ag at 3.01 Å, and lies 0.8 Å off the site.", "These further numbers aren't settled. A state at a charge of 0 isn't counted, since a carrier might trap itself more deeply. If it is counted, then by r²SCAN+rVV10's own states, at +1, 0 and −1, the metastable (0/−1) lies 0.80 eV above the valence-band top. At a charge of 0 the search for a trapped hole found one that is bound by 0.84 eV, but only 24% of it lies on its leading atom. The distortion that traps the hole costs 0.51 eV, so that its light would peak at 0.69 eV.", "There is only a bound on the energy at a charge of 0, so the levels on either side aren't settled, and nor is the energy in mid-gap.", "These numbers aren't settled, and are only for information. The charges that came out stable are +1 and −1. With the Fermi level at the valence-band top, the formation energy came out at 2.07 eV or less at a charge of 0. A bound isn't a run's energy, but that of the next charge with a weakly bound carrier added. Counted from the valence-band top, the runs put the level (+1/−1) at 0.89 eV. In mid-gap the formation energy came out at 1.12 eV.", "The remaining notes are on the crystal's structure and ground state.", "The ground state's band edges weren't searched for again with spin–orbit coupling, so its gap with that may be too wide."]}, "run_times": {"this_property": ["Our DFT code, r²SCAN single point (20 atoms, 25 k-points): 11 s on 4 vCPUs (AMD EPYC).", "Our DFT code, r²SCAN single point (20 atoms, 98 k-points): 10 s on 16 vCPUs (AMD EPYC).", "Our DFT code, r²SCAN single point with band energies, 3 runs (20 atoms, 25 k-points): from 8 s (bands at 19 k-points) to 10 s (bands at 41 k-points) on 16 vCPUs (AMD EPYC), summing to 27 s.", "Our DFT code, r²SCAN single point with band energies (20 atoms, 49 k-points, bands at 4 k-points): 20 s on 4 vCPUs (AMD EPYC).", "Our DFT code, HSE06 single point with band energies (20 atoms, 25 k-points, bands at 3 k-points): 3.7 min on 16 vCPUs (AMD EPYC).", "Our DFT code, r²SCAN DFPT Γ-point phonons, permittivity and Born charges with their ground state (20 atoms, 32 k-points, further k-points of its own for the field's response): 3.4 min on 16 vCPUs (AMD EPYC).", "pydefect, finite-size charge corrections, 46 runs: 2 to 3 s each on 4 vCPUs (Intel Xeon), summing to 1.8 min.", "Its runs, timed or not, include those on the perfect crystal, and any on an element, but not those behind its hull of competing phases."]}}